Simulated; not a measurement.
{"formula": "Ca4P2Te", "space_group": "I-42d", "property": "electric field gradients and quadrupole couplings", "method": {"name": "r²SCAN+rVV10", "program": "dft", "known_error": "In our tests on 74 crystals, 83 quadrupole couplings of various elements lay typically 10% from the measured ones, and within 25% four times in five, though small ones can be far off."}, "notes": ["The gradients are for atoms at rest. Vzz is the tensor's principal value of largest size. A coupling is the size of eQVzz/h, for the isotope's tabulated quadrupole moment Q (Stone, IAEA, INDC(NDS)-0833, 2021).", "Spin–orbit coupling is left out, which can move the gradients at and beside Te. In our tests it moved some heavy elements' by next to nothing, and Bi's in Bi₂Se₃ by over half.", "The remaining notes are on the crystal's structure and ground state.", "The gap in r²SCAN+rVV10 is typically 20 to 30% too narrow, by our tests."], "caution": "Some of these results are doubtful; see the notes after them.", "values": {"sites": {"Ca": {"Vzz_1e21_V_per_m2": 1.11, "asymmetry": 0.77, "Vzz_axis": "at 83° to its shortest bond (to P)", "isotope": "43Ca", "quadrupole_coupling_size_MHz": 1.09, "highest_NQR_line_MHz": 0.22}, "P": {"Vzz_1e21_V_per_m2": 2.13, "asymmetry": 0.97}, "Te": {"Vzz_1e21_V_per_m2": 6.92, "asymmetry": 0.0}}}, "structure": {"cell": {"a": 8.96, "c": 8.887}, "sites": [["Ca", "16e", 0.0725, 0.1725, 0.3199], ["P", "8d", 0.3721, 0.25, 0.125], ["Te", "4a", 0, 0, 0]], "relaxed_in": "r²SCAN+rVV10", "starting_structure": "a guess, made by putting other elements into another crystal's structure, and relaxing or resizing it with learned potentials"}, "ground_state": {"method": "r²SCAN+rVV10", "program": "dft", "energy_above_hull_meV_per_atom": 0, "magnetic_order": "none"}, "notes_on_the_results": {"notes": ["Where the asymmetry is near 1, Vzz's sign and axis say little."]}, "run_times": {"this_property": ["r²SCAN+rVV10 single point with electric field gradients (14 atoms, 5×5×5 k-mesh): 22 s on 4 vCPUs (AMD EPYC)."]}}